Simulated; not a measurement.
{"formula": "Nb2V2C3", "space_group": "C2/m", "property": "optical response and colour of a metal", "method": {"name": "r²SCAN", "program": "dft", "known_error": "In our tests on 21 metals, its reflectance near 633 nm missed the measured one by 4 percentage points in the median, but by 19 to 28 in copper, TiN and AuAl₂, and in an earlier test by 38 in VN."}, "notes": ["The spectrum is that of independent particles, without local fields or spin–orbit coupling. The free electrons' damping isn't calculated, but taken as 0.1 eV. The transitions between bands are smeared by 0.1 eV, and their lifetimes, which would smooth peaks and dips, are left out.", "A reflectance is a flat surface's at normal incidence, and the colour is that of its mirror reflection in daylight. They and ε are means over polarisations. The film is free-standing and has that mean ε, and the sunlight is AM1.5G. The sphere is far smaller than the wavelength, and a value for a range is a mean over photon energy.", "The lowest plasmon is taken as the first energy at which ε₁ rises through zero with an ε₂ under 2, or under 5 if that zero is sharp. The strongest peak of energy loss can lie far higher. Over 8 eV ε₁ often grazes zero, so the plasmon can be many eV wide, and another zero could have counted. Its energy hasn't been tested against measurement."], "structure": {"cell": {"a": 10.388, "b": 3.073, "c": 5.219, "beta": 106.64}, "sites": [["Nb", "4i", 0.3832, 0, 0.1432], ["V", "4i", 0.1475, 0, 0.3489], ["C", "2a", 0, 0, 0], ["C", "4i", 0.2477, 0, 0.7442]], "relaxed_in": "r²SCAN", "starting_structure": "a calculated one from the Alexandria database"}, "values": {"unscreened_plasma_energy_of_free_electrons_eV": 4.2, "least_unscreened_plasma_energy_over_polarisations_eV": 3.62, "polarisation_of_plasmon_and_onset": "in the direction in which the crystal conducts best", "lowest_plasmon_eV": 23.09, "interband_onset_eV": null, "reflectance_percent": {"450 nm": 50, "550 nm": 51, "633 nm": 55, "650 nm": 56}, "permittivity_at_633_nm": {"ε1": 2.0, "ε2": 24}, "interband_ε2": {"0.5 eV": 57, "0.75 eV": 35, "1 eV": 28, "1.25 eV": 25, "1.5 eV": 24, "2 eV": 23, "3 eV": 14, "5 eV": 11}, "colour_CIELAB": {"L*": 77, "a*": 3, "b*": 3, "C*": 4}, "sunlight_absorbed_by_an_opaque_piece_percent": 44, "daylight_through_a_10_nm_film_percent": 23, "width_of_hyperbolic_range_eV": 0.0, "absorption_of_a_small_sphere_in_water_um2_per_um3": {"400 to 700 nm": 13, "700 to 1350 nm": 4.9}, "mean_interband_ε2_from_800_to_2500_nm": 32}, "ground_state": {"method": "r²SCAN", "program": "dft", "energy_above_hull_meV_per_atom": 5, "magnetic_order": "none"}, "notes_on_the_results": {"notes": ["The free electrons' plasma energy is 4.20 eV (4.5 along b, 4.4 along a and 3.6 perpendicular to the ab plane). The plasmon is given for light polarised in the direction in which the crystal conducts best. That polarisation's ε₁ first rises through zero at 1.13 eV, but with an ε₂ of 25 that is too damped to count as a plasmon. The lowest zero that is sharp, or has little loss, is the plasmon at 23.09 eV.", "Up to 8 eV, the mean ε₂ of the transitions between bands has a local peak of 16 at 4.0 eV. For light polarised in the direction in which the crystal conducts best, the ε₂ of the transitions between bands is already over 1 at 0.3 eV, the lowest energy that is looked at, so no onset is given. A clear window, in which it stays under 1 just above the plasmon, is looked for only where the plasmon lies under 5 eV.", "At 633 nm, depending on the polarisation, the reflectance runs from 53 to 57%, a contrast of 4 points.", "The absorption of a small sphere of it in water has no strong, clear peak between 0.5 and 5 eV, but rises to 46 μm² per μm³ by 5 eV. The sphere's plasmon needs ε₁ near −3.5 and a small ε₂.", "From 4.06 eV to 5.48 eV, ε₁ is negative for one polarisation and positive for another, and that is the widest of several such stretches. But to count as hyperbolic it has to be larger in size than ε₂ in both, and no such range is 0.05 eV wide. Within that stretch it comes nearest at 4.27 eV, where ε is −1.4 + 15i at 43° from c and 1.3 + 14i at 27° from a."]}, "run_times": {"this_property": ["r²SCAN single point with independent-particle optics (7 atoms, 784 k-points, 47 empty bands): 26 min on 4 vCPUs (AMD EPYC)."]}}